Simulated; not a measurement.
{"formula": "Sc2PtS", "space_group": "Cmcm", "property": "optical response and colour of a metal", "method": {"name": "r²SCAN", "program": "dft", "known_error": "In our tests on 21 metals, its reflectance near 633 nm missed the measured one by 4 percentage points in the median, but by 19 to 28 in copper, TiN and AuAl₂, and in an earlier test by 38 in VN."}, "notes": ["The spectrum is that of independent particles, without local fields or spin–orbit coupling. The free electrons' damping isn't calculated, but taken as 0.1 eV. The transitions between bands are smeared by 0.1 eV, and their lifetimes, which would smooth peaks and dips, are left out.", "A reflectance is a flat surface's at normal incidence, and the colour is that of its mirror reflection in daylight. They and ε are means over polarisations. The film is free-standing and has that mean ε, and the sunlight is AM1.5G. The sphere is far smaller than the wavelength, and a value for a range is a mean over photon energy. The dip is the lowest clear local minimum from 390 to 750 nm, and its place is only rough.", "The lowest plasmon is taken as the first energy at which ε₁ rises through zero with an ε₂ under 2, or under 5 if that zero is sharp. The strongest peak of energy loss can lie far higher. Over 8 eV ε₁ often grazes zero, so the plasmon can be many eV wide, and another zero could have counted. Its energy hasn't been tested against measurement."], "structure": {"cell": {"a": 3.615, "b": 21.162, "c": 3.862}, "sites": [["Sc", "4c", 0, 0.069, 0.25], ["Sc", "4c", 0, 0.3181, 0.25], ["Pt", "4c", 0, 0.4499, 0.25], ["S", "4c", 0, 0.1933, 0.25]], "relaxed_in": "r²SCAN", "starting_structure": "a calculated one from the Alexandria database"}, "values": {"unscreened_plasma_energy_of_free_electrons_eV": 3.88, "least_unscreened_plasma_energy_over_polarisations_eV": 1.78, "polarisation_of_plasmon_and_onset": "along a", "lowest_plasmon_eV": 15.68, "interband_onset_eV": null, "reflectance_percent": {"450 nm": 41, "550 nm": 35, "633 nm": 34, "650 nm": 34}, "permittivity_at_633_nm": {"ε1": 5.1, "ε2": 8.6}, "dip_in_reflectance": {"wavelength_nm": 680, "reflectance_percent": 33}, "interband_ε2": {"0.5 eV": 52, "0.75 eV": 30, "1 eV": 11, "1.25 eV": 9.2, "1.5 eV": 8.5, "2 eV": 8.6, "3 eV": 9.6, "5 eV": 7.7}, "colour_CIELAB": {"L*": 66, "a*": 0, "b*": -5, "C*": 5}, "sunlight_absorbed_by_an_opaque_piece_percent": 51, "daylight_through_a_10_nm_film_percent": 41, "width_of_hyperbolic_range_eV": 0.0, "absorption_of_a_small_sphere_in_water_um2_per_um3": {"400 to 700 nm": 16, "700 to 1350 nm": 12}, "mean_interband_ε2_from_800_to_2500_nm": 20}, "ground_state": {"method": "r²SCAN", "program": "dft", "energy_above_hull_meV_per_atom": 28, "magnetic_order": "none"}, "notes_on_the_results": {"notes": ["The free electrons' plasma energy is 3.88 eV (4.7 along a, 1.8 along b and 4.5 along c). The plasmon is given for light polarised along a, where the crystal conducts best. That polarisation's ε₁ first rises through zero at 1.84 eV, but with an ε₂ of 6.6 that is too damped to count as a plasmon. The lowest zero that is sharp, or has little loss, is the plasmon at 15.68 eV.", "Up to 8 eV, the mean ε₂ of the transitions between bands has a local peak of 12 at 2.7 eV. For light polarised along a, the ε₂ of the transitions between bands is already over 1 at 0.3 eV, the lowest energy that is looked at, so no onset is given. A clear window, in which it stays under 1 just above the plasmon, is looked for only where the plasmon lies under 5 eV.", "At 633 nm, depending on the polarisation, it reflects 34% along a, 33% along b and 36% along c, a contrast of 3 points.", "Between 0.5 and 5 eV, a small sphere of it in water absorbs with its most prominent peak at 1.63 eV, where its cross-section for each volume is 18 μm² per μm³ and ε is −3.8 + 6.9i for the polarisation that absorbs most. By 5 eV that cross-section has risen further, to 52. The sphere's plasmon needs ε₁ near −3.5 and a small ε₂.", "From 6.11 eV to 7.92 eV, ε₁ is negative for one polarisation and positive for another, and that is the widest of several such stretches. But to count as hyperbolic it has to be larger in size than ε₂ in both, and no such range is 0.05 eV wide. Within that stretch it comes nearest at 7.44 eV, where ε is −0.88 + 5.4i along a, 2.2 + 5.5i along b and −1.9 + 5.4i along c."]}, "run_times": {"this_property": ["r²SCAN single point with independent-particle optics (8 atoms, 480 k-points, 240-point k-mesh for the optics, 122 bands, k·p interpolation between the k-points): 81 s on 4 vCPUs (AMD EPYC)."]}}